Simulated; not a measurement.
{"formula": "Sr2Pt3AuZn4", "space_group": "P-4m2", "property": "Mössbauer parameters", "of": {"nucleus": "197Au"}, "method": {"name": "r²SCAN", "program": "dft", "known_error": "Those of linear gold(I) were 11 to 38% too small, and those of square-planar gold(III) up to 1.9 mm/s off, most of all where the measured one is near zero."}, "notes": ["Spin–orbit coupling is left out, which can move the gradients at and beside Pt and Au. In our tests it moved some heavy elements' by next to nothing, and Bi's in Bi₂Se₃ by over half.", "The line was fitted to shifts from −1.47 to +2.45 mm/s, so one outside that range may be further off."], "structure": {"cell": {"a": 4.397, "c": 10.297}, "sites": [["Sr", "2g", 0, 0.5, 0.2503], ["Pt", "1a", 0, 0, 0], ["Pt", "2g", 0, 0.5, 0.6264], ["Au", "1b", 0.5, 0.5, 0], ["Zn", "1c", 0.5, 0.5, 0.5], ["Zn", "1d", 0, 0, 0.5], ["Zn", "2g", 0, 0.5, 0.869]], "relaxed_in": "r²SCAN", "starting_structure": "a calculated one from the Alexandria database"}, "values": {"sites": {"Au": {"isomer_shift_mm_per_s": null, "quadrupole_splitting_mm_per_s": 2.63, "Vzz_1e21_V_per_m2": 24.8, "asymmetry": 0, "Vzz_axis": "along c"}}}, "ground_state": {"method": "r²SCAN", "program": "dft", "energy_above_hull_meV_per_atom": 23, "magnetic_order": "none"}, "notes_on_the_results": {"notes": ["The parameters are for atoms at rest. Velocities are for the γ ray of 77.3 keV. The splitting has the sign of eQVzz, for the ground level's tabulated quadrupole moment Q of +547 mb (Stone, IAEA, INDC(NDS)-0833, 2021).", "At Au the isomer shift comes out as +3.92 mm/s.", "By Löwdin's projections in the DFT code, Au's d orbitals hold 9.75 electrons, and dxy + dx²−y² − (dxz + dyz)/2 − dz² is 0.00, with z along the axis of Vzz. These counts move charge from anions to cations, so they compare only between sites with like neighbours, and to about 0.03 electron. A positive imbalance makes Vzz more positive, but uneven p orbitals, which aren't counted, often outweigh it.", "The isomer shift is against a source in Pt, from the density at the nucleus by a straight line that is fitted to the measured shifts of 12 sites. It misses those by nearly a fifth of their range, so the shift isn't given as a value."]}, "run_times": {"this_property": ["r²SCAN single point with electric field gradients (10 atoms, 1,960 k-points): 61 s on 4 vCPUs (Intel Xeon).", "r²SCAN single point with electric field gradients on a coarser k-mesh as a check (10 atoms, 968 k-points): 81 s on 4 vCPUs (Intel Xeon).", "r²SCAN single point (10 atoms, 432 k-points): 48 s on 4 vCPUs (AMD EPYC).", "Together these used 13 vCPU-minutes."]}}